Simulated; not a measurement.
{"formula": "CsNiAsO4", "space_group": "R-3", "property": "relaxed structure and formation energy", "method": {"name": "r²SCAN+U (U = 2.4 eV on Ni)", "program": "dft", "known_error": "On oxides and halides with a U in our tests, it missed measured formation enthalpies by 0.03 eV per atom and volumes by 1% on average. Its competing phases and elements may have used any of our builds. Put on one zero, their energies agreed within 0.13 meV per atom in nine of ten, but about one magnetic run in fifty ended in another state."}, "notes": ["A learned potential took the relaxation's first steps, and DFT finished it. No distortion of lower symmetry was looked for, except any that an order of spins or orbitals brings, so the crystal may be unstable against one.", "The hull is built from a list of measured and predicted phases of these elements, in the same method. Most of those were relaxed by a learned potential and then loosely by DFT, which in a few left the potential's cell as it was.", "The energies of the metals with a U, and of O₂, F₂ and Cl₂, each have a shift that is fitted to measured formation enthalpies.", "A label such as O1 counts that element's sites, in the structure's order.", "The formation energy is relative to bcc Cs, Ni's fitted energy, black As (not its usual form) and O₂'s fitted energy.", "Our list of phases has no other structure of this formula, so none was compared.", "Its gap is called direct or indirect in the zone of the magnetic cell, which is twice as large as the crystal's primitive cell and folds its bands.", "In our tests on oxides of divalent Mn or Ni, the gap in r²SCAN with a U was mostly too narrow, by up to 1.8 eV.", "r²SCAN+U can choose the wrong magnetic order, or give one to a crystal that really has none."], "values": {"formation_energy_eV_per_atom": -1.66, "energy_above_hull_meV_per_atom": 0, "band_gap_eV": 3.74, "gap_is_direct": false, "least_direct_gap_eV": 3.77, "density_g_per_cm3": 4.75, "volume_Å3_per_atom": 16.52, "magnetic_order": "antiferromagnetic", "kind_of_order_is_decided_in_this_method": true, "net_moment_μB_per_formula_unit": 0.0, "dimensions_of_bonding": 3, "is_polar": false, "nearest_neighbours_Å": {"As–O": 1.67, "Ni–O": 2.08, "Cs–O": 2.96}, "neighbours": {"Cs": "7 O (3 at 2.96, 3 at 3.16 and 1 at 3.21 Å)", "Ni": "6 O at 2.08 Å [NiO₆ octahedron]", "As": "4 O (1 at 1.67 and 3 at 1.72 Å) [AsO₄ tetrahedron]", "O1": "1 As at 1.67 Å and 4 Cs (3 at 2.96 and 1 at 3.21 Å)", "O2": "1 As at 1.72 Å, 2 Ni at 2.08 Å and 1 Cs at 3.16 Å"}, "shortest_distances_of_other_pairs_Å": {"Ni–Ni": 2.92, "Cs–Ni": 3.88}, "lowest_mixture_of_other_formulas": [{"formula": "Cs5As3O10", "space_group": "P2_12_12_1", "share_of_atoms": 0.514, "formation_energy_eV_per_atom": -1.867, "structure_is_by_analogy": true}, {"formula": "Ni17O4(AsO6)2(AsO4)4", "space_group": "P2_1/c", "share_of_atoms": 0.393, "formation_energy_eV_per_atom": -1.373, "structure_is_from": "the Materials Project"}, {"formula": "Ni3(AsO4)2", "space_group": "Cmce", "share_of_atoms": 0.093, "formation_energy_eV_per_atom": -1.414, "structure_is_from": "the Materials Project"}], "energy_above_that_mixture_meV_per_atom": -29}, "structure": {"cell": {"a": 5.058, "c": 31.317}, "sites": [["Cs", "6c", 0, 0, 0.2105], ["Ni", "6c", 0, 0, 0.3343], ["As", "6c", 0, 0, 0.0545], ["O", "6c", 0, 0, 0.108], ["O", "18f", 0.0087, 0.3461, 0.6291]], "relaxed_in": "r²SCAN+U (U = 2.4 eV on Ni)", "before_relaxation": {"source": "a calculated one from the Open Quantum Materials Database", "space_group": "R-3", "cell": {"a": 5.034, "c": 30.412}, "sites": [["Cs", "6c", 0, 0, 0.2086], ["Ni", "6c", 0, 0, 0.3343], ["As", "6c", 0, 0, 0.056], ["O", "6c", 0, 0, 0.1119], ["O", "18f", 0.0025, 0.3393, 0.6279]]}}, "notes_on_the_results": {"notes": ["Through its 6 O, Ni shares edges with 3 Ni, and corners with 6 As. Through its 4 O, As shares corners with 6 Ni. That count leaves out Cs.", "The relaxed crystal is itself among the listed phases, one from OQMD.", "Occupations of the d shells' natural orbitals, out of 1 for each spin, with U = 2.4 eV on Ni: Ni, majority 1.00 × 3, 0.99 × 2 and minority 1.00 × 3, 0.13 × 2."]}, "run_times": {"relaxation_and_ground_state": ["The learned potential PET-OMat, first guess at the structure, which DFT may not use (14 atoms): 8 s on 4 vCPUs (Intel Xeon).", "r²SCAN+U single point, 2 runs (14 atoms, spin-polarised): 8 s (49 k-points) and 27 s (256 k-points) on 4 vCPUs.", "r²SCAN+U single point (14 atoms, 242 k-points, spin-polarised): 7 s on 16 vCPUs (AMD EPYC).", "r²SCAN+U relaxation (14 atoms, 49 k-points, spin-polarised, 5 steps): 8 s on 4 vCPUs (AMD EPYC 9R45).", "r²SCAN+U single point, 7 runs (light settings): from 5 s (14 atoms, 49 k-points) to 22 s (28 atoms, 25 k-points, spin-polarised) on 4 vCPUs, summing to 88 s.", "r²SCAN+U single point, 6 runs (spin-polarised): from 7 s (14 atoms, 128 k-points, light settings) to 62 s (28 atoms, 128 k-points) on 16 vCPUs (Intel Xeon), summing to 2.5 min.", "r²SCAN+U single point with band energies, 2 runs (28 atoms, 128 k-points, spin-polarised): 1.7 min (bands at 22 k-points) and 1.9 min (bands at 110 k-points) on 16 vCPUs (Intel Xeon).", "Together these used 1.8 vCPU-hours."]}}